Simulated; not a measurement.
{"formula": "Ga3AlAs4", "space_group": "P-43m", "property": "a dopant's or impurity's charge states, levels and formation energy", "of": {"defect": "Sn on Al's site"}, "series": ["Guests on Al's site in Ga3AlAs4 (P-43m)", "Sn on Al's site in different crystals"], "results": {"r²SCAN": {"method": {"name": "r²SCAN supercell at one k-point, searched from several starting structures in PBEsol, corrected for its size, and set against HSE06's band edges, with the energies of the states that are stable or nearly so from a larger supercell of 96 atoms at four k-points", "program": "VASP 6.6.1 for the supercells and the alignment of the band edges, and our DFT code for the host's permittivities, gap in HSE06 and competing phases, with our own scripts for the search, the relaxations and the size correction", "known_error": "As it's run here, 16 levels of single donors were 0.12 eV from measured ones on average, or 39% of their mean depth. It gave no value for 4 more, which may be the harder ones. The tests of the method as it's run here weren't blind: the calculation, and our rules for which values count, were refined after results on those cases had been seen, though nothing was fitted to them. With earlier builds and no larger supercell, a blind test missed our pass mark on 20 donors, whose depths were 0.15 eV from measured ones on average (75% of the mean depth). Formation energies were checked only for 8 interstitial 3d metals in Si, and were 0.43 eV (16%) from measured ones on average, and mostly too low.", "formation_energies": "They are VASP's, all shifted by under 0.01 eV, which is our DFT code's difference from it on single points at a charge of +1, each with its own elements. That is because VASP's PAW files here are lighter."}, "values": {"host_band_gap_in_HSE06_eV": 1.67, "stable_charges": [1, 0], "transition_levels": [{"charges": "+1/0", "rests_on": "a hydrogen-like model with r²SCAN's band mass", "above_valence_band_eV": 1.66, "below_conduction_band_eV": 0.01, "kind": "shallow donor"}], "formation_energy_with_fermi_level_at_valence_band_top_eV": {"+1": -0.56, "0": 1.1, "-1": 3.34}, "formation_energy_with_fermi_level_in_mid_gap_eV": 0.27, "growth_for_these_energies": {"favours_the_defect": "most", "chemical_potentials_from_elements_at_0_K_eV": {"Sn": 0.0, "Al": -1.1}, "in_equilibrium_with": ["solid SnAs (structure by analogy)", "solid AlAs from the Materials Project"]}}, "bader_charges": {"method": "Bader's partition of r²SCAN's density in our DFT code, on VASP's structures and spins, in units of e. They are usually much smaller than formal charges.", "by_the_cell's_charge": {"+1": {"guest": 0.86, "atom_that_it_replaces": 2.1, "nearest_neighbours": [{"element": "As", "count": 4, "mean_charge": -0.72, "in_the_perfect_crystal": -1.1}]}}}, "second_code": {"method": "Our DFT code repeated the stable states in r²SCAN as single points on VASP's structures and spins, with its own PAW files and its own energies of the elements. It then searched each for a lower electronic state, with the spin free and the atoms held. The structures, the band edges, any change in a larger supercell and any hydrogen-like estimate are taken from the first calculation, so those aren't checked.", "formation_energy_from_the_elements_in_mid_gap": {"VASP_eV": 1.37, "dft_eV": 1.37, "difference_as_percent": 0.1}, "search_by_charge": {"+1": "It found no state more than 0.05 eV lower."}}}, "HSE06": {"method": {"name": "HSE06 supercell at one k-point, with the atoms relaxed from where r²SCAN left them after a search in PBEsol, and corrected for its size, with r²SCAN's changes of energy in a larger supercell of 96 atoms at four k-points", "program": "Our DFT code, after the semilocal runs in VASP 6.6.1, with our own scripts for the search, the relaxations and the size correction", "known_error": "As it's run here, 19 levels of single donors were 0.10 eV from measured ones on average, or 32% of their mean depth. It gave no value for 1 more, which may be the harder ones. The tests of the method as it's run here weren't blind: the calculation, and our rules for which values count, were refined after results on those cases had been seen, though nothing was fitted to them. With an earlier build of VASP, no larger supercell and the atoms held, a blind test missed our pass mark on 20 donors, whose depths were 0.13 eV from measured ones on average (59% of the mean depth)."}, "values": {"host_band_gap_eV": 1.67, "stable_charges": [1, 0], "transition_levels": [{"charges": "+1/0", "rests_on": "a hydrogen-like model with r²SCAN's band mass", "above_valence_band_eV": 1.67, "below_conduction_band_eV": 0.0, "kind": "shallow donor"}]}}, "DD-RSH-CAM": {"method": {"name": "DD-RSH-CAM supercell at one k-point, with the atoms relaxed from where r²SCAN left them after a search in PBEsol, and corrected for its size, with r²SCAN's changes of energy in a larger supercell of 96 atoms at four k-points", "program": "Our DFT code, after the semilocal runs in VASP 6.6.1, with our own scripts for the search, the relaxations and the size correction", "known_error": "As it's run here, 20 levels of single donors were 0.15 eV from measured ones on average, or 50% of their mean depth, and mostly too deep. The tests of the method as it's run here weren't blind: the calculation, and our rules for which values count, were refined after results on those cases had been seen, though nothing was fitted to them. With an earlier build of VASP, no larger supercell and the atoms held, a blind test missed our pass mark on 17 donors, whose depths were 0.19 eV from measured ones on average (79% of the mean depth)."}, "values": {"host_band_gap_eV": 1.89, "stable_charges": [1, 0], "transition_levels": [{"charges": "+1/0", "rests_on": "a hydrogen-like model with r²SCAN's band mass", "above_valence_band_eV": 1.89, "below_conduction_band_eV": 0.0, "kind": "shallow donor"}]}}}, "agreement": "The functionals r²SCAN, HSE06 and DD-RSH-CAM agree that this defect can turn positive (a donor level), and that it is stable at a charge of +1 and 0. A level counts here however deep it is, and needn't dope the crystal. The one level that can be compared is (+1/0): r²SCAN, HSE06 and DD-RSH-CAM make it shallow by the same hydrogen-like model, and differ by 1% of the gap. These results aren't independent: the hybrids start from r²SCAN's structures and spins, or from each other's, and try no other charge, and r²SCAN takes HSE06's band edges.", "formation_energy_from_the_elements_in_mid_gap": {"about": "The guest comes from its element at 0 K, and any atom that it replaces returns to its own, so no compound limits their chemical potentials. The Fermi level is in the middle of HSE06's gap, and each method has its own lowest charge there. The elements have r²SCAN's structures and magnetic orders in each method, but for weak moments and moves worth under 0.05 eV, and any change that r²SCAN found in a larger supercell is added in each. Unless it's noted otherwise, the r²SCAN and rev-vdW-DF2 values are VASP's, shifted by our DFT code's difference from it on single points in r²SCAN. The HSE06 value comes from the same code and supercells as its levels, with no dispersion forces. The rev-vdW-DF2 value comes from single points in VASP on r²SCAN's structures and spins, at each charge within 0.5 eV of the lowest in r²SCAN. HSE06's and rev-vdW-DF2's formation energies haven't been checked against measurements.", "r²SCAN": {"program": "VASP, shifted towards our DFT code", "charge": 1, "energy_eV": 1.37}, "HSE06": {"program": "our DFT code", "charge": 1, "energy_eV": 1.35, "by_charge_with_fermi_level_at_valence_band_top_eV": {"+1": 0.51}}, "rev-vdW-DF2": {"program": "VASP, shifted towards our DFT code", "charge": 1, "energy_eV": 1.34}, "agreement": {"on_the_sign": "they agree", "spread_eV": 0.03, "spread_as_percent_of_the_mean_size": 2}}, "explaining_quantities": {"about": "These are for the first supercell, and the charges that came out stable, except those whose energy is only an estimate. Each functional relaxes from the last one's structure, and stops once it's predicted to gain under 8 meV more (16 in r²SCAN, after its first step), so distances may be a few hundredths of an Å off its own minimum, or still the last one's. One k-point can split bonds that should be equal, by as much as 6% for a soft centre in a narrow gap, and so a splitting of that size doesn't show a real distortion. A guest's move off its site may be false too. Orbitals are Kohn–Sham ones at the supercell's one k-point, which misses the band edges, and count from that functional's own valence-band top with no correction for the cell's charge, so they aren't transition levels. The nearest atoms needn't all be bonded.", "host_band_edges_on_r²SCAN's_structure_with_the_mean_potentials_aligned": {"r²SCAN": {"valence_band_top_eV": 0.0, "conduction_band_bottom_eV": 1.28}, "HSE06": {"valence_band_top_eV": -0.18, "conduction_band_bottom_eV": 1.49}}, "host_static_permittivity_in_r²SCAN_principal_values": [12.6, 12.6, 12.6], "r²SCAN": {"moments_and_shares": "within VASP's atomic spheres", "nearest_atoms_of_the_replaced_atom_Å": {"As": [2.45, 2.45, 2.45, 2.45]}, "by_charge": {"+1": {"no_atom_moved_in_this_functional": true, "nearest_atoms_Å": {"As": [2.6, 2.6, 2.6, 2.6]}, "guest_off_its_site_Å": 0.0, "largest_move_of_a_host_atom_Å": 0.14, "the_cell's_moment_μB": 0, "highest_filled_orbital": {"eV": -0.71, "percent_on_the_guest": 1}, "lowest_empty_orbital": {"eV": 1.79, "percent_on_the_guest": 12}}}}, "HSE06": {"moments_and_shares": "Hirshfeld's and Voronoi's, in our DFT code", "nearest_atoms_of_the_replaced_atom_Å": {"As": [2.45, 2.45, 2.45, 2.45]}, "by_charge": {"+1": {"no_atom_moved_in_this_functional": true, "nearest_atoms_Å": {"As": [2.6, 2.6, 2.6, 2.6]}, "guest_off_its_site_Å": 0.0, "largest_move_of_a_host_atom_Å": 0.14, "the_cell's_moment_μB": 0, "highest_filled_orbital": {"eV": -0.75, "percent_on_the_guest": 1}, "lowest_empty_orbital": {"eV": 2.13, "percent_on_the_guest": 6}}}}, "DD-RSH-CAM": {"moments_and_shares": "Hirshfeld's and Voronoi's, in our DFT code", "nearest_atoms_of_the_replaced_atom_Å": {"As": [2.45, 2.45, 2.45, 2.45]}, "by_charge": {"+1": {"no_atom_moved_in_this_functional": true, "nearest_atoms_Å": {"As": [2.59, 2.59, 2.59, 2.59]}, "guest_off_its_site_Å": 0.0, "largest_move_of_a_host_atom_Å": 0.14, "the_cell's_moment_μB": 0, "highest_filled_orbital": {"eV": -0.73, "percent_on_the_guest": 1}, "lowest_empty_orbital": {"eV": 2.17, "percent_on_the_guest": 5}}}}}, "structure": {"host": {"relaxed_in": "r²SCAN", "relaxed_by": "our DFT code", "cell": {"a": 5.671}, "sites": [["Ga", "3c", 0, 0.5, 0.5], ["Al", "1a", 0, 0, 0], ["As", "4e", 0.2498, 0.2498, 0.2498]], "starting_structure": "an ordered model of a disordered alloy, made by putting other elements into a structure from the Materials Project or the Crystallography Open Database and relaxing it with the learned potential PET-OMat"}, "defect_in_r²SCAN": {"supercell_vectors_Å": [[-5.671, -5.671, 5.671], [-5.671, 5.671, 5.671], [-5.671, 0.0, -11.342]], "the_16_nearest_atoms_from_the_guest_by_charge_Å": {"+1": [["As", 1.5, 1.5, 1.5], ["As", 1.5, -1.5, -1.5], ["As", -1.5, -1.5, 1.5], ["As", -1.5, 1.5, -1.5], ["Ga", -0.03, -2.86, -2.87], ["Ga", 0.03, -2.86, 2.87], ["Ga", 2.87, -2.86, 0.03], ["Ga", 2.87, 0.03, -2.86], ["Ga", -2.87, -2.86, -0.03], ["Ga", -2.87, 0.03, 2.86], ["Ga", 2.87, -0.03, 2.87], ["Ga", -2.87, -0.03, -2.87], ["Ga", 2.87, 2.87, -0.02], ["Ga", -0.02, 2.87, 2.87], ["Ga", 0.02, 2.87, -2.87], ["Ga", -2.87, 2.87, 0.02]]}}}, "notes": {"on all the methods": ["Charges from +1 to −1 were calculated, in a supercell of 48 atoms whose images lie 9.8 Å apart. There, at one mean-value k-point, away from Γ, VASP relaxed 21 defect structures with PBEsol, and then, with r²SCAN, the best at each charge that the defect held. A relaxation stops, often at its first step in the second functional, once it is predicted to gain under 4 meV more in the first or 8 meV in the second (16 after its first step), and that gain is counted. One that runs out of steps may have up to 50 meV left. The size correction (after Kumagai and Oba) uses a static permittivity of 12.6. Of the structures in PBEsol, 8 began from random distortions, at charges of +1 and 0. Where PBEsol left other forms near the best there, the lowest few were relaxed in r²SCAN too. Last, three in PBEsol began from the best structure of a nearby charge. That stage found no clearly lower state that is counted.", "Only the nearest neighbours are listed, so longer bonds may be left out.", "Every value leaves out spin–orbit coupling, which in r²SCAN narrows the host's gap by 0.10 eV (8%).", "The host was relaxed with its symmetry kept. On a coarser k-mesh that both codes took, VASP's gap with the supercell's PAW files differs from our DFT code's in HSE06 by −0.017 eV (−1.0%), and in DD-RSH-CAM by −0.084 eV (−4.5%). The conduction-band bottom is set by our DFT code's gap, so depths below it from VASP's cells would change by as much against VASP's own.", "DD-RSH-CAM's share of exact exchange comes from the electronic permittivity in r²SCAN, and wasn't made self-consistent. Fitted to the screening in the random-phase approximation on r²SCAN's bands, its inverse range is 1.20 Å⁻¹.", "The search can still miss a lower structure. In 91 settled defects of a random sample, twelve further random starting structures at each charge that they held lowered the least energy at some Fermi level by over 0.1 eV in 11, in r²SCAN's first supercell. The median of those falls was 0.4 eV (17% of the gap), and the largest 1.9 eV. Counting unstable charges too, 27 of 424 states fell by over 0.1 eV. This record's values include no such further random structures.", "To scale any error here, 0.1 eV is 6% of this crystal's gap in HSE06. The tests and other runs of ours that the methods' notes cite mostly used earlier builds of the programs."], "on r²SCAN": ["Aligned by the mean electrostatic potential, HSE06's valence-band top lies 0.18 eV below r²SCAN's, and its conduction-band bottom 0.21 eV above r²SCAN's, whose gap is 1.28 eV with the supercell's settings. Unless it is said below, a deep level stays put while those edges move, so its depth changes by that edge's shift.", "With r²SCAN, VASP also relaxed the states that are stable or nearly so in a larger supercell, of 96 atoms whose images lie 13.9 Å apart, and corrected them likewise. That changed their energies by 0.00 eV at +1. In that cell they and the perfect crystal were last relaxed with four k-points in place of one, which by itself changed their energies by up to 0.01 eV. The results include those changes, while the structures are the first cell's. Any other charge takes the change of the nearest one that was repeated. Counting from the valence-band top, the first cell alone gave (+1/0) shallow, under 0.01 eV from the conduction-band bottom by a hydrogen-like model.", "The level (+1/0) is shallow: no deeper state of its electron was found by a search that began in PBEsol, and a hydrogen-like model with a calculated band mass of 0.099 free-electron masses binds it by under 0.01 eV. No negative state was found to be stable in the gap (though the crossing (+1/−1) lies only 0.28 eV inside the conduction band).", "At a charge of +1, it has 4 As at 2.60 Å, where Al had 4 As at 2.45 Å.", "At a charge of −1 it or the atoms near it can rearrange, but the best such structure that was found misses being stable by 0.57 eV where it comes nearest: it has 4 As at 2.64 to 3.05 Å, where Al had 4 As at 2.45 Å, and lies 0.8 Å off the site.", "These energies put the crystal 3 meV per atom above its competing phases of other formulas, which is within the functional's error, so it is taken as level with them, which narrows the chemical potentials' range or fixes them.", "With the Fermi level less than 0.56 eV above the valence-band top its energy is below zero, so it would form until it had pushed the Fermi level back.", "The chemical potentials rest on energies at 0 K in r²SCAN, by our DFT code, of the elements, the host and any competing phases, each relaxed within its symmetry and searched for lower magnetic states in small cells. Those phases were picked from lists of known and predicted crystals by earlier calculations and learned potentials' estimates, so one may have been missed. Unmeasured cells that seem to be only the host with a little of the guest weren't counted.", "The formation energy depends only on the difference between the two chemical potentials, and other pairs may give the same."], "on HSE06": ["Our DFT code then relaxed the perfect cell and three of the defect's structures in HSE06, on the same lattice. The perfect cell's atoms hardly moved. The valence-band top and the gap of 1.67 eV are HSE06's by our DFT code for the crystal's own cell, whose atoms were relaxed likewise, but on a k-mesh and with its symmetry kept. That hardly changed the gap.", "At each structure's end our DFT code searched for a lower electronic state, with the net spin free. The atoms were held in that search, so it can miss a state that is lower only once they have moved. For the states that count it found none more than 0.03 eV lower.", "With r²SCAN, VASP also relaxed the states that are stable or nearly so in a larger supercell, of 96 atoms whose images lie 13.9 Å apart, and corrected them likewise. That changed their energies by 0.00 eV at +1. In that cell they and the perfect crystal were last relaxed with four k-points in place of one, which by itself changed their energies by up to 0.01 eV. HSE06 wasn't run in that cell, and its energies at those charges are given the same changes. Any other charge takes the change of the nearest one that was repeated.", "As the Fermi level rises through the gap, the defect's charge goes from +1 to 0. (+1/0) is shallow: no deeper state of its electron was found, and a hydrogen-like model with a calculated band mass of 0.099 free-electron masses binds it by under 0.01 eV. No negative state was found to be stable in the gap (though the crossing (+1/−1) lies only 0.33 eV inside the conduction band).", "Counting from the valence-band top, the study from r²SCAN's energies, in the same gap, has (+1/0) shallow, under 0.01 eV from the conduction-band bottom by a hydrogen-like model.", "At a charge of +1, it has 4 As at 2.60 Å, where Al had 4 As at 2.45 Å.", "At a charge of −1 it can rearrange, but the best such structure that was found misses being stable by 0.68 eV where it comes nearest: it has 4 As at 2.63 to 3.01 Å, where Al had 4 As at 2.45 Å, and lies 0.9 Å off the site.", "The defect's own relaxation in HSE06 gained 0.00 eV at +1, 0.00 eV at 0 and 0.01 eV at −1.", "A shallow level's depth isn't the hybrid's own, since the model takes the mass and permittivity that the study in r²SCAN used."], "on DD-RSH-CAM": ["Our DFT code then relaxed the perfect cell and three of the defect's structures in DD-RSH-CAM, on the same lattice. The perfect cell's atoms moved by up to 0.01 Å, which gained 0.01 eV, and the defect's structures were given the same moves beforehand. The valence-band top and the gap of 1.89 eV are DD-RSH-CAM's by our DFT code for the crystal's own cell, whose atoms were relaxed likewise, but on a k-mesh and with its symmetry kept. That widened the gap by 0.01 eV. DD-RSH-CAM's share of exact exchange falls from 100% at short range to 9% at long range, which is the inverse of the crystal's electronic permittivity, and is half way between at 0.4 Å.", "At each structure's end our DFT code searched for a lower electronic state, with the net spin free. The atoms were held in that search, so it can miss a state that is lower only once they have moved. For the states that count it found none more than 0.03 eV lower.", "With r²SCAN, VASP also relaxed the states that are stable or nearly so in a larger supercell, of 96 atoms whose images lie 13.9 Å apart, and corrected them likewise. That changed their energies by 0.00 eV at +1. In that cell they and the perfect crystal were last relaxed with four k-points in place of one, which by itself changed their energies by up to 0.01 eV. DD-RSH-CAM wasn't run in that cell, and its energies at those charges are given the same changes. Any other charge takes the change of the nearest one that was repeated.", "As the Fermi level rises through the gap, the defect's charge goes from +1 to 0. (+1/0) is shallow: no deeper state of its electron was found, and a hydrogen-like model with a calculated band mass of 0.099 free-electron masses binds it by under 0.01 eV. No negative state was found to be stable in the gap (though the crossing (+1/−1) lies only 0.12 eV inside the conduction band).", "Counting from the valence-band top, the study from r²SCAN's energies, in HSE06's gap of 1.7 eV, has (+1/0) shallow, under 0.01 eV from the conduction-band bottom by a hydrogen-like model.", "At a charge of +1, it has 4 As at 2.59 Å, where Al had 4 As at 2.45 Å.", "At a charge of −1 it can rearrange, but the best such structure that was found misses being stable by 0.26 eV where it comes nearest: it has 4 As at 2.63 to 3.02 Å, where Al had 4 As at 2.45 Å, and lies 0.9 Å off the site.", "The defect's own relaxation in DD-RSH-CAM gained 0.00 eV at +1, 0.00 eV at 0 and 0.02 eV at −1.", "A shallow level's depth isn't the hybrid's own, since the model takes the mass and permittivity that the study in r²SCAN used."]}, "run_times": ["HSE06 single point, with a search for lower states, in our DFT code (48 atoms): 113 s on 8 vCPUs (AMD EPYC).", "HSE06 relaxation, with a search for lower states, in our DFT code, 4 runs (48 atoms): 70 to 399 s each on 8 vCPUs (AMD EPYC, Intel Xeon).", "HSE06 band edges of the host in our DFT code (8 atoms): 5 s on 16 vCPUs (AMD EPYC).", "HSE06 relaxation of the host's own cell in our DFT code (8 atoms): 14 s on 8 vCPUs (AMD EPYC).", "HSE06 band edges of the host in our DFT code (8 atoms): 12 s on 8 vCPUs (AMD EPYC).", "DD-RSH-CAM single point, with a search for lower states, in our DFT code (48 atoms): 141 s on 8 vCPUs (AMD EPYC).", "DD-RSH-CAM relaxation, with a search for lower states, in our DFT code, 4 runs (48 atoms): 105 to 410 s each on 8 vCPUs (AMD EPYC, Intel Xeon).", "DD-RSH-CAM band edges of the host in our DFT code (8 atoms): 8 s on 16 vCPUs (AMD EPYC).", "DD-RSH-CAM relaxation of the host's own cell in our DFT code (8 atoms): 29 s on 8 vCPUs (Intel Xeon).", "DD-RSH-CAM band edges of the host in our DFT code (8 atoms): 76 s on 8 vCPUs (Intel Xeon).", "HSE06 single point of a reference in our DFT code, 2 runs (1 to 2 atoms): 11 to 12 s each on 8 vCPUs (AMD EPYC).", "r²SCAN single point, with a search for lower states, in our DFT code, 2 runs (48 atoms): 27 to 29 s each on 8 vCPUs (AMD EPYC).", "r²SCAN single point of a reference in our DFT code, 2 runs (1 to 2 atoms): 2 to 3 s each on 8 vCPUs (AMD EPYC)."]}